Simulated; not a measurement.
{"formula": "YGa2BO6", "space_group": "C2/c", "property": "effective masses", "method": {"name": "r²SCAN without spin–orbit coupling or phonons, as the bare bands' conductivity masses, averaged over each edge's carriers at 300 K", "program": "The DFT code and BoltzTraP2 26.3.1", "known_error": "In our tests against HSE06 with spin–orbit coupling, r²SCAN's mean masses were 8% off for the electrons of 12 semiconductors and 13% off for the holes of nine, which were mostly too light."}, "notes": ["A carrier's mass is the harmonic mean over directions.", "The distance to the next band is the least at one k-point, among the states within 0.1 eV of the edge.", "Coordinates of k are in the reciprocal axes of the conventional cell.", "The remaining notes are on the crystal's structure and ground state.", "The gap in r²SCAN is typically 20 to 30% too narrow, by our tests."], "values": {"electron_mass_mₑ": 0.48, "electron_masses_by_direction_mₑ": {"at 13° from c": 0.5, "across that direction": 0.47}, "electron_density_of_states_mass_mₑ": 0.47, "effective_density_of_conduction_states_at_300_K_per_cm3": 8.1e+18, "conduction_bottom_at": "Γ", "distance_to_the_next_conduction_band_eV": 1.57, "hole_mass_mₑ": 2.7, "hole_masses_by_direction_mₑ": {"at 10° from the normal to the bc plane": 1.6, "at 10° from c": 3.1, "along b": 5.3}, "hole_density_of_states_mass_mₑ": 3.0, "effective_density_of_valence_states_at_300_K_per_cm3": 1.3e+20, "valence_top_at": "zone-boundary point k = (1, 0, 0)", "distance_to_the_next_valence_band_eV": 0.05}, "structure": {"cell": {"a": 10.333, "b": 8.498, "c": 5.88, "beta": 117.74}, "sites": [["Y", "4e", 0, 0.1737, 0.25], ["Ga", "8f", 0.1984, 0.433, 0.1473], ["B", "4e", 0, 0.8221, 0.25], ["O", "8f", 0.0859, 0.2636, 0.9843], ["O", "8f", 0.0994, 0.0755, 0.6931], ["O", "8f", 0.1631, 0.4021, 0.4277]], "relaxed_in": "r²SCAN", "starting_structure": "a calculated one from the Alexandria database"}, "ground_state": {"method": "r²SCAN", "program": "dft", "energy_above_hull_meV_per_atom": 83, "magnetic_order": "none"}, "run_times": {"this_property": ["r²SCAN single point with band energies, 5 runs (20 atoms, 45 k-points): from 10 s (bands at 76 k-points) to 21 s (bands at 221 k-points) on 16 vCPUs (AMD EPYC), summing to 86 s.", "BoltzTraP2, band interpolation and Boltzmann transport (20 atoms, 6 bands, 559 irreducible k-points): 7 s on 4 vCPUs (AMD EPYC).", "Together these used 23 vCPU-minutes."]}}